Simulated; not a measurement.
{"formula": "V12PtGa3", "space_group": "Pmmm", "property": "relaxed structure and formation energy", "method": {"name": "r²SCAN", "program": "dft", "known_error": "On magnetic metals in our tests, it missed measured formation enthalpies by 0.08 eV per atom and volumes by 2% on average. Its competing phases and elements may have used any of our builds. Put on one zero, their energies agreed within 0.13 meV per atom in nine of ten, but about one magnetic run in fifty ended in another state."}, "notes": ["A learned potential took the relaxation's first steps, and DFT finished it. No distortion of lower symmetry was looked for, except any that an order of spins or orbitals brings, so the crystal may be unstable against one.", "The values with spin–orbit coupling rest on a further run, with no atom moved and the spins started along c. All the others leave it out.", "The hull is built from a list of measured and predicted phases of these elements, in the same method. Most of those were relaxed by a learned potential and then loosely by DFT, which in a few left the potential's cell as it was.", "In our tests the cohesive energies of 22 transition metals missed by 0.4 eV per atom on average, and a compound carries its elements' errors in proportion.", "The states at the Fermi level are averaged over about 0.1 eV.", "A label such as V1 counts that element's sites, in the structure's order.", "The formation energy is relative to bcc V, fcc Pt and α-Ga.", "Our list of phases has no other structure of this formula, so none was compared.", "r²SCAN can give a metal moments that are too large, or that the real one lacks, and can choose the wrong order."], "structure": {"cell": {"a": 4.775, "b": 4.776, "c": 9.585}, "sites": [["V", "2i", 0.2512, 0, 0], ["V", "2j", 0.2494, 0, 0.5], ["V", "2r", 0, 0.5, 0.1203], ["V", "2r", 0, 0.5, 0.371], ["V", "4v", 0.5, 0.2501, 0.2503], ["Pt", "1f", 0.5, 0.5, 0], ["Ga", "1h", 0.5, 0.5, 0.5], ["Ga", "2q", 0, 0, 0.2496]], "relaxed_in": "r²SCAN", "before_relaxation": {"source": "a calculated one from the Alexandria database", "space_group": "Pmmm", "cell": {"a": 4.773, "b": 4.784, "c": 9.615}, "sites": [["V", "2i", 0.2505, 0, 0], ["V", "2j", 0.2489, 0, 0.5], ["V", "2r", 0, 0.5, 0.1207], ["V", "2r", 0, 0.5, 0.3695], ["V", "4v", 0.5, 0.2531, 0.2507], ["Pt", "1f", 0.5, 0.5, 0], ["Ga", "1h", 0.5, 0.5, 0.5], ["Ga", "2q", 0, 0, 0.2512]]}}, "values": {"formation_energy_eV_per_atom": -0.316, "energy_above_hull_meV_per_atom": 16, "cohesive_energy_eV_per_atom": 4.71, "band_gap_eV": 0.0, "states_at_fermi_level_per_eV_per_atom": 1.02, "unenhanced_sommerfeld_coefficient_mJ_per_K2_per_mol_of_atoms": 2.41, "density_g_per_cm3": 7.72, "volume_Å3_per_atom": 13.66, "magnetic_order": "antiferromagnetic", "kind_of_order_is_decided_in_this_method": true, "net_moment_μB_per_formula_unit": 0.0, "formation_energy_with_spin_orbit_eV_per_atom": -0.32, "band_gap_with_spin_orbit_eV": 0.0, "states_at_fermi_level_with_spin_orbit_per_eV_per_atom": 1.02, "dimensions_of_bonding": 3, "is_polar": false, "nearest_neighbours_Å": {"V–V": 2.31, "V–Pt": 2.65, "V–Ga": 2.66}, "neighbours": {"V1 and V3": "10 V (2 at 2.31 to 2.40 and 8 at 2.91 to 2.95 Å), 2 Pt at 2.65 to 2.67 Å and 2 Ga at 2.68 to 2.69 Å", "V2 and V4": "10 V (2 at 2.38 to 2.47 and 8 at 2.91 to 2.94 Å) and 4 Ga at 2.66 to 2.69 Å", "V5": "10 V (2 at 2.39 and 8 at 2.91 to 2.95 Å), 3 Ga at 2.67 Å and 1 Pt at 2.68 Å", "Pt": "12 V (4 at 2.65, 4 at 2.67 and 4 at 2.68 Å) [icosahedron]", "Ga1 and Ga2": "12 V at 2.66 to 2.69 Å [icosahedron]"}, "lowest_mixture_of_other_formulas": [{"formula": "V3Ga", "space_group": "Fm-3m", "share_of_atoms": 0.667, "formation_energy_eV_per_atom": -0.278, "structure_is_from": "our own calculations"}, {"formula": "V12Pt3Ga", "space_group": "Pmmm", "share_of_atoms": 0.333, "formation_energy_eV_per_atom": -0.441, "structure_is_by_analogy": true}], "energy_above_that_mixture_meV_per_atom": 16}, "notes_on_the_results": {"notes": ["The relaxed crystal is itself among the listed phases, one from Alexandria."]}, "run_times": {"relaxation_and_ground_state": ["The learned potential PET-OMat, first guess at the structure, which DFT may not use (16 atoms): 16 s on 4 vCPUs (Intel Xeon).", "r²SCAN single point, 4 runs (16 atoms): from 23 s (144 k-points, light settings) to 78 s (48 k-points, spin-polarised) on 4 vCPUs (Intel Xeon), summing to 3.2 min.", "r²SCAN single point, 50 runs: from 9 s (16 atoms, 144 k-points, spin-polarised, light settings) to 4.9 min (32 atoms, 224 k-points, spin-polarised) on 16 vCPUs, summing to 49 min.", "r²SCAN relaxation, 4 runs: from 34 s (16 atoms, 180 k-points, 6 steps) to 3.8 min (16 atoms, 180 k-points, spin-polarised, 8 steps) on 16 vCPUs (Intel Xeon), summing to 9.7 min.", "r²SCAN single point with band energies (32 atoms, 224 k-points, bands at 120 k-points, spin-polarised): 2.3 min on 16 vCPUs (AMD EPYC).", "r²SCAN single point with density of states (32 atoms, 54 k-points, 432-point k-mesh for the density of states, spin-polarised): 5.7 min on 16 vCPUs (Intel Xeon).", "r²SCAN+SOC single point with density of states (32 atoms, 54 k-points, 432-point k-mesh for the density of states): 8.7 min on 16 vCPUs (Intel Xeon).", "Together these used 20 vCPU-hours."]}}